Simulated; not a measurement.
{"film": "amorphous InGaZnO₄ (cooled at 270 K/ps)", "defect": "one H in an oxygen vacancy", "method": "Plane-wave PAW DFT in VASP 6.6.1, with the potentials In_d, Ga_d_GW, Zn, O and H, at 450 eV, in a periodic amorphous cell of about 72 metal atoms, made self-consistent at the one k-point (¼, ¼, ¼). Each run begins with a rough one in PBEsol, which in a charged cell gives a BRMIX warning, as it starts from neutral atoms. Every run is a single point at a structure that r²SCAN relaxed in our DFT code, in a cell that a learned potential had quenched. A defect's structure is a minimum from a search about one site. It needn't be the lowest there, nor its charge the stable one. The cell has one defect for about 100 O, and a uniform background cancels any charge. Its O are matched to the perfect film's by the least movement, which also names any vacant site, and a distance from the defect is from the nearest of that site and its H. r²SCAN and LAK are meta-GGAs, and HSE06 is a screened hybrid. A shift is a core electron's binding energy, as XPS sees it, less its element's mean in the perfect cell. An initial-state shift has no hole, and is that of the depth of r²SCAN's 1s level, for the metals too. A shift with the hole comes from the cost in total energy of taking an electron from one atom's O 1s, In 3d, Ga 2p or Zn 2p shell and out of the cell, while the valence electrons relax, without spin, and the atoms and the other core electrons are held. That cost less the 1s level's depth is set against its mean over eight O, or two atoms of that metal, drawn at random from the perfect cell, and the difference is added to the initial-state shift. A defect's cell is aligned with the perfect one on the levels of the half of the atoms that lie furthest from the defect. The atoms described are any hydroxyl's O, the nearest metal to any H on metal and, where electrons are trapped, the nearby metal or pair of metals whose spheres gain most s electrons in r²SCAN. Beside an H, those must also match the metals that hold the electrons in our DFT code. If that leaves no O or no metal, the most changed one is added, which is that within 4 Å whose 1s level the defect moves most, up or down. In, Ga and Zn count as bonded to O within 2.65, 2.35 and 2.5 Å, and to H within 2.45, 2.2 and 2.25, and H to O within 1.3.", "film's_making": "The film is modelled by 8 cubic, periodic and stoichiometric cells of 168 atoms, with no surface and no hydrogen of their own. A learned potential cooled each from a melt, at 270 K/ps from 1,900 to 700 K, at no pressure. r²SCAN relaxed the cells to zero pressure, though a cube keeps a shear stress of about 1 GPa, and aged them: it put a vacancy (neutral, and +2) or a proton at each O, or a hydride beside each metal atom, relaxed, undid that and relaxed again, and kept any form that was over 0.04 eV lower with no O–O or metal–metal bond. A wider search can still find lower ones. A sputtered or ALD film isn't made so, and its structure may differ.", "known_errors": "An initial-state shift can have the wrong sign beside a defect: in our first 450 or so defects, r²SCAN's hole added 0.4 to 1.0 eV at a hydroxyl, and took 0.3 to 1.0 eV from a metal with trapped electrons, 0.2 ± 0.1 from a hydride's metal and 0.1 ± 0.2 from an O beside a vacancy. Beside a charged defect that was alone, with no free carriers, the shifts would be roughly 0.2 eV higher for each positive charge and lower for each negative one, which can be 100% of them, and that isn't added. The few drawn atoms leave the zero of the shifts with a hole unsure by about 0.04 eV, or 8% of a shift of 0.5 eV. In five defects' cells, a cutoff of 600 eV or four k-points moved r²SCAN's shifts by at most 0.01 eV, or 2% of their mean size. Between gases, such shifts were within about 5% of those of PySCF with all electrons, though each metal had only two or three gases. No larger cell was tried, and no second code has repeated a film.", "lab_check": "Against hydroxyls' measured O 1s shifts in eight crystalline hydroxides and oxyhydroxides, r²SCAN's were 14% (0.16 eV) off on average, mostly too small, which passes our bar of 25%. LAK's and HSE06's were 12% off. In amorphous InGaZnO₄, ZnGa₂O₄ and ZnAl₂O₄, seven separations of O 1s from a metal's line, less the same in that metal's own oxide, were 92% (0.23 eV) off in r²SCAN, which misses that bar, though the sources themselves scatter by 0.1 to 0.3 eV. The shifts of metal–metal bonds in GaSe and InSe had the right sign and were 33% too small, but are too few for a test. No shift at a vacancy or a hydride was checked.", "series": "XPS shifts: single H atoms in oxygen vacancies in amorphous InGaZnO₄ (cooled at 270 K/ps)", "cell": {"name": "cell 3, site 121", "atoms_with_no_defect": "In24 Ga24 Zn24 O96", "side_Å": 13.01, "film's_density_g/cm³": 5.75}, "charge": "+1", "hydrogen_is": "H on metal", "metals_about_the_vacant_site_in_the_perfect_film": "In2Zn2", "atoms_within_4_Å_of_the_defect_or_described_below,_by_their_numbers_in_this_cell,_xyz_in_Å": "the vacant site: -0.01 0.40 0.09; H 167: 0.00 0.00 0.00; In 14: 1.89 0.07 0.36; In 2: -0.36 -1.58 -1.27; O 86: 1.77 -1.15 -1.56; O 129: -2.20 -0.68 -1.49; Zn 55: -1.07 0.67 2.67; Zn 60: -2.72 0.93 -0.54; O 142: 2.20 2.05 0.89; O 163: 1.72 -1.51 1.76; O 109: -2.48 1.33 1.45; Zn 52: 0.93 3.30 0.09; O 137: 0.03 -3.17 0.00; O 79: 0.84 1.06 3.16; O 136: -2.05 2.54 -1.41; In 1: -0.23 -2.71 1.96; O 125: -0.10 1.20 -3.21; O 82: -1.24 -1.25 3.08; Ga 28: -0.69 2.83 -2.55; O 132: 0.82 3.49 -1.70; In 4: 1.91 0.57 -3.19; O 97: 0.44 3.81 1.78; O 158: 3.20 1.45 -1.73", "atoms": [{"line": "O 1s of atom 109", "is": "the most changed O within 4 Å", "neighbours_(and_how_many_O_each_metal_has)": "Zn at 1.90 Å (4 O), Zn at 1.98 Å (4 O), Zn at 2.01 Å (4 O), Zn at 2.04 Å (4 O)", "from_the_defect_Å": 2.97, "in_the_perfect_film": "Zn at 1.95 Å (4 O), Zn at 1.97 Å (4 O), Zn at 2.01 Å (4 O), Zn at 2.02 Å (4 O)", "moved_from_there_Å": 0.06, "initial-state_shift_in_r²SCAN_eV": 0.83, "of_which_the_change_from_the_perfect_film_eV": 0.55, "shift_with_the_hole_eV": {"r²SCAN": 0.75, "LAK": 0.74, "HSE06": 0.75}}, {"line": "In 3d of atom 14", "is": "the nearest metal to an H on metal", "neighbours": "O at 2.07, 2.12, 2.16 and 2.28 Å; H at 1.92 Å; nearest metal Ga at 3.11 Å", "from_the_defect_Å": 1.92, "in_the_perfect_film": "O at 2.09, 2.11, 2.12, 2.13 and 2.23 Å; nearest metal Zn at 2.95 Å", "moved_from_there_Å": 0.18, "initial-state_shift_in_r²SCAN_eV": 0.61, "of_which_the_change_from_the_perfect_film_eV": 0.58, "shift_with_the_hole_eV": {"r²SCAN": 0.42, "LAK": 0.44, "HSE06": 0.42}}], "other_atoms_within_4_Å": {"columns": "the atom (and its neighbours), its distance from the defect in Å, its initial-state shift in r²SCAN, and the change in that from the perfect film, in eV", "rows": ["In 2 (4 O and 1 H, was 5 O) 2.06 0.65 0.17", "O 86 (In3Ga) 2.62 1.00 0.00", "O 129 (InGaZn) 2.74 0.28 0.22", "Zn 55 (4 O) 2.81 0.57 0.22", "Zn 60 (4 O) 2.83 -0.18 0.26", "O 142 (In2GaZn) 2.87 0.11 0.35", "O 163 (In3Zn) 2.89 0.06 0.11", "Zn 52 (3 O, was 4 O) 3.05 0.98 0.69", "O 137 (In2Ga) 3.17 0.30 0.07", "O 79 (GaZn3) 3.25 0.30 0.07", "O 136 (GaZn2) 3.32 -0.43 0.12", "In 1 (5 O) 3.35 0.14 0.01", "O 125 (In2Ga) 3.40 0.22 0.09", "O 82 (In2GaZn, was InGaZn) 3.55 0.10 0.11", "Ga 28 (4 O) 3.65 -0.35 0.13", "O 132 (InGaZn) 3.67 0.35 0.37", "In 4 (6 O) 3.76 0.47 -0.02", "O 97 (InGaZn) 3.84 0.33 0.28", "O 158 (In2Ga) 3.84 0.22 0.01"]}, "initial-state_shifts_in_r²SCAN_of_the_cell's_95_O": {"mean_change_from_the_perfect_film_of_the_13_within_4_Å_eV": 0.18, "greatest_eV": {"here": 1.0, "at_the_same_sites_in_the_perfect_film": 1.0}, "number_over_+0.8_eV": {"here": 7, "at_the_same_sites_in_the_perfect_film": 6}}, "rough_addition_to_the_shifts_beside_the_defect_if_it_were_alone,_with_no_background_or_free_carriers,_as_a_point_charge_in_the_film's_calculated_static_permittivity_eV": 0.21, "mean_seconds_for_one_hole_on_16_vCPUs,_with_the_last_two_starting_from_r²SCAN's_orbitals": {"the start in PBEsol": 238, "r²SCAN": 383, "LAK": 484, "HSE06": 2582}, "run_times": ["r²SCAN ground state, with core levels and field gradients, in VASP, 2 runs (168 atoms): 464 to 626 s each on 16 vCPUs (AMD EPYC, Intel Xeon).", "single points with a core hole in r²SCAN, then LAK, then HSE06, in VASP, 2 runs (168 atoms): 3,674 to 3,706 s each on 16 vCPUs (AMD EPYC).", "LAK ground state, with core levels and field gradients, in VASP (168 atoms): 1,079 s on 16 vCPUs (AMD EPYC).", "HSE06 ground state, with core levels and field gradients, in VASP (168 atoms): 2,175 s on 16 vCPUs (Intel Xeon)."]}